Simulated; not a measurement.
{"formula": "Ba5SnTe6", "space_group": "C2/m", "property": "point defect", "of": {"defect": "Te on Sn's site"}, "method": {"name": "r²SCAN+rVV10 supercell at one k-point, searched from several starting structures in PBEsol, corrected for its size, and set against HSE06's band edges", "program": "VASP 6.6.1, with our DFT code for the band edges and the permittivity, and pydefect 0.10.1 for the correction"}, "notes": ["Charges from +2 to −2 were calculated, in a supercell of 48 atoms whose images lie 12.9 Å apart. There, at one mean-value k-point, away from Γ, VASP relaxed 20 defect structures with PBEsol, and then, with r²SCAN+rVV10, the best at each charge that the defect held. A relaxation stops, often at its first step in the second functional, once it is predicted to gain under 4 meV more in the first or 8 meV in the second, and that gain is counted. One that runs out of steps may have up to 50 meV left. The size correction (after Kumagai and Oba) uses a static permittivity of 24 to 33 by axis.", "The remaining notes are on the crystal's structure and ground state.", "The gap in r²SCAN+rVV10 is typically 20 to 30% too narrow, by our tests.", "With spin–orbit coupling a gap in r²SCAN+rVV10 is usually too narrow, so it needn't be nearer the real one than the gap without."], "caution": "Some of these results are doubtful; see the notes after them.", "values": {"host_band_gap_eV": 2.3, "stable_charges": [2, 0, -1, -2], "further_charges_may_be_stable": true, "transition_levels": [{"charges": "+2/0", "above_valence_band_eV": 0.86, "below_conduction_band_eV": 1.44}, {"charges": "0/-1", "above_valence_band_eV": 1.04, "below_conduction_band_eV": 1.26}, {"charges": "-1/-2", "above_valence_band_eV": 1.05, "below_conduction_band_eV": 1.25}], "formation_energy_with_fermi_level_at_valence_band_top_eV": {"+2": -0.15, "+1": 0.74, "0": 1.56, "-1": 2.6, "-2": 3.65}, "formation_energy_with_fermi_level_in_mid_gap_eV": 1.35, "growth_for_these_energies": {"favours_the_defect": "most", "chemical_potentials_from_elements_at_0_K_eV": {"Te": -0.19, "Sn": -0.37}, "in_equilibrium_with": ["the phases into which the crystal would decompose, in its place", "solid BaTe from the Materials Project", "solid SnTe from the Materials Project", "solid Ba₂SnTe₅ from the Materials Project"]}, "opposite_growth": {"chemical_potentials_from_elements_at_0_K_eV": {"Te": -0.57, "Sn": 0.0}, "in_equilibrium_with": ["the phases into which the crystal would decompose, in its place", "elemental Sn", "solid SnTe from the Materials Project"], "adds_to_formation_energy_eV": 0.74}, "unpaired_electrons": {"+2": 0, "0": 0, "-1": 1, "-2": 0}, "capture_of_a_carrier": {"charge_before": -1, "captures": "electron", "zero_phonon_line_eV": 1.25, "relaxation_energy_eV": 0.58, "mean_phonon_energy_meV": 12, "huang_rhys_factor": 48.2, "classical_barrier_to_nonradiative_capture_eV": 0.19, "emission_peak_if_radiative_eV": 0.67, "emission_width_at_300_K_eV": 0.41}}, "structure": {"cell": {"a": 8.472, "b": 14.67, "c": 8.472, "beta": 109.51}, "sites": [["Ba", "2a", 0, 0, 0], ["Ba", "4g", 0, 0.3315, 0], ["Ba", "4h", 0, 0.1661, 0.5], ["Sn", "2d", 0, 0.5, 0.5], ["Te", "4i", 0.2618, 0, 0.7429], ["Te", "8j", 0.2403, 0.34, 0.7414]], "relaxed_in": "r²SCAN+rVV10", "starting_structure": "a calculated one from the Alexandria database"}, "ground_state": {"method": "r²SCAN+rVV10", "program": "our DFT code", "energy_above_hull_meV_per_atom": 37, "magnetic_order": "none"}, "notes_on_the_results": {"notes": ["Aligned by the mean electrostatic potential, HSE06's valence-band top lies 0.21 eV below r²SCAN+rVV10's, and its conduction-band bottom 0.16 eV above r²SCAN+rVV10's, whose gap is 1.93 eV with the supercell's settings. These values leave out spin–orbit coupling, which narrows the ground state's gap by 0.13 eV. Unless it is said below, a deep level stays put while those edges move, so its depth changes by that edge's shift.", "The level (+2/0) takes more than one electron at once, but there the charge +1 lies 0.04 eV higher, so near that a negative U isn't shown.", "At a charge of +2, it has 6 Te at 3.08 to 3.12 Å, where Sn had 6 Te at 3.33 Å. At a charge of 0, it has 3 Te at 2.94 to 2.97 Å, where Sn had 6 Te at 3.33 Å (of which 3 Te are now 4.53 to 4.63 Å away), and lies 1.5 Å off the site. At a charge of −1, with one unpaired electron and 71% of the atoms' spin on two Te, it has 3 Te at 2.95 to 3.55 Å and 1 Ba at 3.43 Å, where Sn had 6 Te at 3.33 Å (of which 3 Te are now 4.28 to 4.74 Å away), and lies 1.6 Å off the site. At a charge of −2, it has 2 Te at 2.98 Å and 1 Ba at 3.25 Å, where Sn had 6 Te at 3.33 Å (of which 4 Te are now 4.10 to 4.94 Å away), and lies 1.7 Å off the site.", "These energies put the crystal 37 meV per atom above its competing phases of other formulas, so it is taken as level with them, which narrows the chemical potentials' range or fixes them.", "At a charge of −1 the defect can capture an electron from the conduction-band bottom, which frees 1.25 eV. The atoms then move, by 7.2 amu^½ Å in mass-weighted distance, and give 0.58 eV to phonons, so the emission peaks at 0.67 eV. Of that relaxation, 0.13 eV is the correction for the cell's size, mostly for the ions' polarisation beyond it. The motion and its forces are only those within the cell. By the forces that set off that motion, the phonons' mean energy is 12 meV, and so the Huang–Rhys factor is 48. That makes the band 0.20 eV wide at half its height in the cold, and 0.41 eV at 300 K. The two states' parabolas cross 0.19 eV up, which is the classical barrier to capture without light. Any error in HSE06's gap passes into these energies. Stiff modes rule the phonons' mean energy, so the Huang–Rhys factor is a lower bound. In our tests in GaN, this method's emission peaks were 0.15 to 0.9 eV too low.", "With the Fermi level less than 0.08 eV above the valence-band top, or less than 0.47 eV below the conduction-band bottom, its energy is below zero, so it would form until it had pushed the Fermi level back.", "The charge −1 is stable by only 0.01 eV, which is within this method's error, so it may not be stable at all. Only the nearest neighbours are listed, so longer bonds may be left out."], "on_the_method": {"known_error": "This sort of defect wasn't checked systematically, but donors' levels deeper than 0.1 eV were 0.4 eV from measured ones on average, and anion vacancies' 0.6 eV; formation energies were 0.5 eV off for Schottky and Frenkel pairs, nearly all in halides, and a like calculation of neutral oxygen vacancies was 0.8 eV off."}}, "run_times": {"this_property": ["Our DFT code, r²SCAN single point, 2 runs (12 atoms): 12 s (3×3×3 k-mesh) and 26 s (84 k-points) on 4 vCPUs (AMD EPYC).", "Our DFT code, r²SCAN single point with band energies, 2 runs (12 atoms, 3×3×3 k-mesh): 12 s (bands at 37 k-points) and 16 s (bands at 52 k-points) on 16 vCPUs (AMD EPYC).", "Our DFT code, r²SCAN single point with band energies (12 atoms, 3×3×3 k-mesh, bands at 10 k-points): 16 s on 4 vCPUs (AMD EPYC).", "Our DFT code, HSE06 single point with band energies, 2 runs (12 atoms, 3×3×3 k-mesh): 2.9 min (bands at 1 k-point) and 3.9 min (bands at 4 k-points) on 16 vCPUs (AMD EPYC).", "Our DFT code, r²SCAN single point with band energies (12 atoms, 36 k-points, bands at 4 k-points): 23 s on 4 vCPUs (AMD EPYC).", "Our DFT code, r²SCAN DFPT Γ-point phonons, permittivity and Born charges with their ground state (12 atoms, 32 k-points, further k-points of its own for the field's response): 67 s on 16 vCPUs (AMD EPYC).", "Our DFT code, r²SCAN DFPT Γ-point phonons with their ground state (12 atoms, 5×5×5 k-mesh): 1.8 min on 16 vCPUs (AMD EPYC).", "pydefect, finite-size charge corrections, 21 runs: 2 s each on 4 vCPUs, summing to 42 s.", "Its runs, timed or not, include those on the perfect crystal, and any on an element, but not those behind its hull of competing phases."]}}